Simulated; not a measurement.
{"formula": "AgNi2S4", "space_group": "Fd-3m", "property": "relaxed structure and formation energy", "method": {"name": "r²SCAN", "program": "dft", "known_error": "On magnetic metals in our tests, it missed measured formation enthalpies by 0.08 eV per atom and volumes by 2% on average. Its competing phases and elements may have used any of our builds. Put on one zero, their energies agreed within 0.13 meV per atom in nine of ten, but about one magnetic run in fifty ended in another state."}, "notes": ["A learned potential took the relaxation's first steps, and DFT finished it. No distortion of lower symmetry was looked for, except any that an order of spins or orbitals brings, so the crystal may be unstable against one.", "The hull is built from a list of measured and predicted phases of these elements, in the same method. Most of those were relaxed by a learned potential and then loosely by DFT, which in a few left the potential's cell as it was.", "In our tests the cohesive energies of 22 transition metals missed by 0.4 eV per atom on average, and a compound carries its elements' errors in proportion.", "The states at the Fermi level are averaged over about 0.1 eV.", "The formation energy is relative to fcc Ag, ferromagnetic fcc Ni and orthorhombic S₈.", "Our list of phases has no other structure of this formula, so none was compared.", "Without a U, r²SCAN can turn an insulating sulfide or selenide with moments into a metal, as r²SCAN did GaV₄S₈ in our tests, though most such metals had no gap in HSE06 either.", "r²SCAN can give a metal moments that are too large, or that the real one lacks, and can choose the wrong order."], "caution": "Some of these results are doubtful; see the notes after them.", "structure": {"origin_choice": 2, "cell": {"a": 9.837}, "sites": [["Ag", "8a", 0.125, 0.125, 0.125], ["Ni", "16d", 0.5, 0.5, 0.5], ["S", "32e", 0.2673, 0.2673, 0.2673]], "relaxed_in": "r²SCAN", "before_relaxation": {"source": "a calculated one from the Alexandria database", "space_group": "Fd-3m", "origin_choice": 2, "cell": {"a": 9.893}, "sites": [["Ag", "8a", 0.125, 0.125, 0.125], ["Ni", "16d", 0.5, 0.5, 0.5], ["S", "32e", 0.2684, 0.2684, 0.2684]]}}, "values": {"formation_energy_eV_per_atom": -0.319, "energy_above_hull_meV_per_atom": 58, "cohesive_energy_eV_per_atom": 3.75, "band_gap_eV": 0.0, "states_at_fermi_level_per_eV_per_atom": 0.38, "unenhanced_sommerfeld_coefficient_mJ_per_K2_per_mol_of_atoms": 0.89, "density_g_per_cm3": 4.93, "volume_Å3_per_atom": 17.0, "magnetic_order": "ferromagnetic", "kind_of_order_is_decided_in_this_method": true, "net_moment_μB_per_formula_unit": 1.0, "dimensions_of_bonding": 3, "is_polar": false, "nearest_neighbours_Å": {"Ni–S": 2.3, "Ag–S": 2.42}, "neighbours": {"Ag": "4 S at 2.42 Å [AgS₄ tetrahedron]", "Ni": "6 S at 2.30 Å [NiS₆ octahedron, angles 81 to 99°]", "S": "3 Ni at 2.30 Å and 1 Ag at 2.42 Å"}, "shortest_distances_of_other_pairs_Å": {"Ni–Ni": 3.48}, "lowest_mixture_of_other_formulas": [{"formula": "NiS2", "space_group": "Pa-3", "share_of_atoms": 0.536, "formation_energy_eV_per_atom": -0.429, "structure_is_from": "the Materials Project"}, {"formula": "Ni3S4", "space_group": "Fd-3m", "share_of_atoms": 0.25, "formation_energy_eV_per_atom": -0.484, "structure_is_from": "the Materials Project"}, {"formula": "Ag2S", "space_group": "Cmcm", "share_of_atoms": 0.214, "formation_energy_eV_per_atom": -0.125, "structure_is_from": "the Materials Project"}], "energy_above_that_mixture_meV_per_atom": 58}, "notes_on_the_results": {"notes": ["Through its 4 S, Ag shares corners with 12 Ni. Through its 6 S, Ni shares edges with 6 Ni, and corners with 6 Ag.", "The Ni ions lie on a symmetry axis and, by a rough count from the net moment, may have their d level partly filled, and no run started from a Jahn–Teller distortion that alternates from ion to ion. So r²SCAN could have missed a gap that needs such a distortion, or an order of the orbitals or charges."]}, "run_times": {"relaxation_and_ground_state": ["The learned potential PET-OMat, first guess at the structure, which DFT may not use (14 atoms): 11 s on 4 vCPUs (AMD EPYC).", "r²SCAN single point, 6 runs (14 atoms): from 6 s (5×5×5 k-mesh, light settings) to 22 s (7×7×7 k-mesh, spin-polarised) on 4 vCPUs (AMD EPYC), summing to 76 s.", "r²SCAN single point, 4 runs (spin-polarised): from 14 s (14 atoms, 7×7×7 k-mesh) to 38 s (28 atoms, 64 k-points, light settings) on 16 vCPUs (AMD EPYC), summing to 93 s.", "r²SCAN relaxation, 3 runs (14 atoms, spin-polarised): from 15 s (6×6×6 k-mesh, 5 steps) to 26 s (7×7×7 k-mesh, 4 steps) on 16 vCPUs (AMD EPYC), summing to 59 s.", "r²SCAN single point with band energies, 3 runs (14 atoms, 7×7×7 k-mesh, spin-polarised): from 9 s (bands at 7 k-points) to 14 s (bands at 45 k-points) on 16 vCPUs (AMD EPYC), summing to 35 s.", "Together these used 56 vCPU-minutes."]}}